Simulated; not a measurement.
{"formula": "AgSbTe", "space_group": "C2/m", "property": "plasma frequency and Fermi velocity", "method": {"name": "r²SCAN+rVV10", "program": "The DFT code and BoltzTraP2 26.3.1", "known_error": "In our tests on 28 metals, its plasma frequencies missed the measured ones by 13% in the median and were mostly too high, most of all in the magnets Fe and FeSn, at 1.7 and 2.6 times the measured."}, "notes": ["BoltzTraP2 interpolated the bands from 946 irreducible k-points. The sums over the Fermi surface are at 300 K, without spin–orbit coupling. The plasma frequency is Drude's, unscreened. All electrons are taken to have one mean free path λ, which isn't calculated. Correlations that make electrons heavier are left out."], "structure": {"cell": {"a": 12.589, "b": 4.11, "c": 7.917, "beta": 128.73}, "sites": [["Ag", "4i", 0.2423, 0, 0.235], ["Sb", "4i", 0.1184, 0, 0.4236], ["Te", "4i", 0.4113, 0, 0.1244]], "relaxed_in": "r²SCAN+rVV10", "starting_structure": "a calculated one from the Alexandria database"}, "values": {"plasma_frequency_eV": 4.35, "rms_fermi_velocity_1e5_m_per_s": 7.7, "resistivity_times_mean_free_path_1e-16_ohm_m2": 22.1, "lowest_plasma_frequency_eV": 2.84, "highest_plasma_frequency_eV": 5.03, "resistivity_times_mean_free_path_along_best_axis_1e-16_ohm_m2": 17.9, "resistivity_times_mean_free_path_along_worst_axis_1e-16_ohm_m2": 38.7}, "ground_state": {"method": "r²SCAN+rVV10", "program": "dft", "energy_above_hull_meV_per_atom": 82, "magnetic_order": "none"}, "notes_on_the_results": {"notes": ["The plasma frequency is 5.03 eV at 17° from the normal to the bc plane, 4.83 along b and 2.84 at 17° from c, with a root mean square of 4.35. On their own k-mesh, these sums have 0.33 states per eV and atom at the Fermi level.", "The resistivity times λ is 17.9 × 10⁻¹⁶ Ω m² along b, 18.5 at 18° from the normal to the bc plane and 38.7 at 18° from c, with a harmonic mean of 22.1."]}, "run_times": {"this_property": ["r²SCAN+rVV10 single point with band energies, 5 runs (6 atoms, 288 k-points): from 8 s (bands at 137 k-points) to 19 s (bands at 946 k-points) on 16 vCPUs (AMD EPYC), summing to 61 s.", "BoltzTraP2, band interpolation and Boltzmann transport, 3 runs (6 atoms, 4 bands): from 9 s (137 irreducible k-points) to 9 s (946 irreducible k-points) on 4 vCPUs (AMD EPYC), summing to 27 s.", "Together these used 18 vCPU-minutes."]}}